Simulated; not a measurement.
{"material": "amorphous Dy₀.₆In₀.₄O₁.₅ on 4H-SiC", "family": "amorphous insulators on GaN and silicon carbide", "design": {"channel": "4H-SiC", "host": "Dy", "guest": "In", "share": 0.4, "nitrogen": 0}, "what": "one periodic stack of amorphous Dy₀.₆In₀.₄O₁.₅ and 4H-SiC(0001), with two interfaces", "formula": "Dy24In16C120H24O72Si120", "method": "Quenched from the melt with the learned potential PET-MAD, and partly relaxed in r²SCAN (our DFT code) with the channel's inner planes held. The barriers use this stack's line-up, HSE06 edges for the channel, and dielectric-dependent PBE0 edges for the vibrating glass. The channel is two mirrored halves, whose backs are capped with hydrogen and face each other across a gap.", "check_against_measurements": {"summary": "Barriers for holes were compared with 18 photoemission values from three groups, mostly of simple oxides on GaN. A change of insulator within one group's values was 0.63 eV off, against 1.03 eV for predicting no change, but among the metal oxides alone it was hardly better than predicting no change. Barriers for electrons failed the same check (1.6 eV off, no better than no change), and oxynitrides, the interface's own dipole and the other properties are unchecked.", "properties": {"barrier for holes": {"bar": "missed, with an error in a change of 0.63 eV, where 0.5 was allowed and predicting no change gives 1.03", "least_change_taken_as_resolved": "0.65 eV"}}, "failed": {"barrier for electrons": "an error in a change of 1.63 eV, against a bar of 0.50 and 1.60 for predicting no change"}}, "known_limit": "Against 12 measured cases on GaN and SiC, ten of this method's conduction edges were within about 0.8 eV, as often high as low. MgO's was about 3 eV too low, and that of an oxide of Al and Ti 1.5 eV too high. So a change in the barrier for electrons between insulators was no better than predicting none. Where our DFT code holds a lanthanide's 4f shell in the core, it uses pslibrary's PAW files with an added f projector. That projector was set by agreement with VASP, so a repeat in VASP isn't wholly independent.", "caveats": ["The learned potential treated Dy as Y. DFT has Dy with its 4f shell in the core, so the edges leave out any 4f levels.", "By our own rule, a cell is partly crystallised if its cations' strongest Bragg peak is over half a perfect crystal's. Glassy ones have 0.15 to 0.4 of it, and some lie between.", "The hybrid's gaps of these glasses can miss those of real films by about 2 eV either way. Silica's is 9.9 eV against a measured 8.9 (Afanas'ev and Stesmans, 2000), and MgO's barriers on GaN are 2.3 eV for holes and 0.1 for electrons, against a measured 1.2 and 2.8 (Supardan and colleagues, 2019)."], "quench_ps": 13.8, "partly_crystallised": false, "strongest_bragg_peak_of_the_cations": 0.353, "barriers_ev": {"electrons": -1.579, "holes": 2.509}, "r2scan_gap_at_one_k_point_ev": 1.283, "largest_force_left_ev_angstrom": 0.064, "structure_from_learned_potential": {"lattice_angstrom": [[9.228, 5.328, 0.0], [-9.228, 5.328, 0.0], [0.0, 0.0, 44.951]], "sites_fractional": [["Si", 0.0029, 0.5034, 0.6105], ["Si", 0.1662, 0.8344, 0.6098], ["Si", 0.0045, 0.0042, 0.6112], ["Si", 0.1651, 0.334, 0.611], ["Si", 0.337, 0.6702, 0.6094], ["Si", 0.3378, 0.1765, 0.6096], ["Si", 0.502, 0.5045, 0.6103], ["Si", 0.668, 0.8378, 0.6103], ["Si", 0.5015, 0.0053, 0.6107], ["Si", 0.6675, 0.3405, 0.6099], ["Si", 0.8366, 0.672, 0.6092], ["Si", 0.8346, 0.1734, 0.6098], ["C", 0.169, 0.6693, 0.5959], ["C", 0.3344, 0.0044, 0.5968], ["C", 0.168, 0.1703, 0.5961], ["C", 0.3335, 0.5008, 0.5965], ["C", 0.5022, 0.8387, 0.5961], ["C", 0.5025, 0.3399, 0.5952], ["C", 0.6682, 0.6709, 0.5961], ["C", 0.8362, 0.0043, 0.597], ["C", 0.6666, 0.1711, 0.596], ["C", 0.8368, 0.5046, 0.5961], ["C", 0.0018, 0.8377, 0.5956], ["C", 0.0019, 0.3373, 0.5958], ["Si", 0.1668, 0.6668, 0.5539], ["Si", 0.3336, 0.0008, 0.5542], ["Si", 0.1666, 0.1672, 0.554], ["Si", 0.333, 0.4996, 0.5541], ["Si", 0.5004, 0.8345, 0.5539], ["Si", 0.5003, 0.3345, 0.5536], ["Si", 0.6667, 0.6672, 0.5539], ["Si", 0.834, 0.0006, 0.5543], ["Si", 0.6664, 0.1672, 0.554], ["Si", 0.834, 0.5006, 0.5539], ["Si", 0.0003, 0.8343, 0.5538], ["Si", 0.0005, 0.3341, 0.5539], ["C", 0.1667, 0.5, 0.5397], ["C", 0.3333, 0.8333, 0.5397], ["C", 0.1667, 1.0, 0.5397], ["C", 0.3333, 0.3333, 0.5397], ["C", 0.5, 0.6667, 0.5397], ["C", 0.5, 0.1667, 0.5397], ["C", 0.6667, 0.5, 0.5397], ["C", 0.8333, 0.8333, 0.5397], ["C", 0.6667, 1.0, 0.5397], ["C", 0.8333, 0.3333, 0.5397], ["C", 0.0, 0.6667, 0.5397], ["C", 0.0, 0.1667, 0.5397], ["Si", 0.1667, 0.5, 0.4976], ["Si", 0.3333, 0.8333, 0.4976], ["Si", 0.1667, 1.0, 0.4976], ["Si", 0.3333, 0.3333, 0.4976], ["Si", 0.5, 0.6667, 0.4976], ["Si", 0.5, 0.1667, 0.4976], ["Si", 0.6667, 0.5, 0.4976], ["Si", 0.8333, 0.8333, 0.4976], ["Si", 0.6667, 1.0, 0.4976], ["Si", 0.8333, 0.3333, 0.4976], ["Si", 0.0, 0.6667, 0.4976], ["Si", 0.0, 0.1667, 0.4976], ["C", 0.1667, 0.6667, 0.4836], ["C", 0.3333, 0.0, 0.4836], ["C", 0.1667, 0.1667, 0.4836], ["C", 0.3333, 0.5, 0.4836], ["C", 0.5, 0.8333, 0.4836], ["C", 0.5, 0.3333, 0.4836], ["C", 0.6667, 0.6667, 0.4836], ["C", 0.8333, 0.0, 0.4836], ["C", 0.6667, 0.1667, 0.4836], ["C", 0.8333, 0.5, 0.4836], ["C", 0.0, 0.8333, 0.4836], ["C", 0.0, 0.3333, 0.4836], ["Si", 0.1667, 0.6667, 0.4416], ["Si", 0.3333, 0.0, 0.4416], ["Si", 0.1667, 0.1667, 0.4416], ["Si", 0.3333, 0.5, 0.4416], ["Si", 0.5, 0.8333, 0.4416], ["Si", 0.5, 0.3333, 0.4416], ["Si", 0.6667, 0.6667, 0.4416], ["Si", 0.8333, 0.0, 0.4416], ["Si", 0.6667, 0.1667, 0.4416], ["Si", 0.8333, 0.5, 0.4416], ["Si", 0.0, 0.8333, 0.4416], ["Si", 0.0, 0.3333, 0.4416], ["C", 1.0, 0.5, 0.4277], ["C", 0.1667, 0.8333, 0.4277], ["C", 0.0, 0.0, 0.4277], ["C", 0.1667, 0.3333, 0.4277], ["C", 0.3333, 0.6667, 0.4277], ["C", 0.3333, 0.1667, 0.4277], ["C", 0.5, 0.5, 0.4277], ["C", 0.6667, 0.8333, 0.4277], ["C", 0.5, 1.0, 0.4277], ["C", 0.6667, 0.3333, 0.4277], ["C", 0.8333, 0.6667, 0.4277], ["C", 0.8333, 0.1667, 0.4277], ["Si", 1.0, 0.5, 0.3856], ["Si", 0.1667, 0.8333, 0.3856], ["Si", 0.0, 0.0, 0.3856], ["Si", 0.1667, 0.3333, 0.3856], ["Si", 0.3333, 0.6667, 0.3856], ["Si", 0.3333, 0.1667, 0.3856], ["Si", 0.5, 0.5, 0.3856], ["Si", 0.6667, 0.8333, 0.3856], ["Si", 0.5, 1.0, 0.3856], ["Si", 0.6667, 0.3333, 0.3856], ["Si", 0.8333, 0.6667, 0.3856], ["Si", 0.8333, 0.1667, 0.3856], ["C", 0.1667, 0.6667, 0.3716], ["C", 0.3333, 0.0, 0.3716], ["C", 0.1667, 0.1667, 0.3716], ["C", 0.3333, 0.5, 0.3716], ["C", 0.5, 0.8333, 0.3716], ["C", 0.5, 0.3333, 0.3716], ["C", 0.6667, 0.6667, 0.3716], ["C", 0.8333, 0.0, 0.3716], ["C", 0.6667, 0.1667, 0.3716], ["C", 0.8333, 0.5, 0.3716], ["C", 0.0, 0.8333, 0.3716], ["C", 0.0, 0.3333, 0.3716], ["H", 0.1667, 0.6667, 0.3478], ["H", 0.3333, 0.0, 0.3478], ["H", 0.1667, 0.1667, 0.3478], ["H", 0.3333, 0.5, 0.3478], ["H", 0.5, 0.8333, 0.3478], ["H", 0.5, 0.3333, 0.3478], ["H", 0.6667, 0.6667, 0.3478], ["H", 0.8333, 0.0, 0.3478], ["H", 0.6667, 0.1667, 0.3478], ["H", 0.8333, 0.5, 0.3478], ["H", 0.0, 0.8333, 0.3478], ["H", 0.0, 0.3333, 0.3478], ["Si", 0.9939, 0.4921, 0.0002], ["Si", 0.1609, 0.8244, 0.0002], ["Si", 0.0021, 0.0062, 0.001], ["Si", 0.1747, 0.3329, 0.9994], ["Si", 0.3304, 0.6619, 0.999], ["Si", 0.3279, 0.1576, 0.0002], ["Si", 0.5023, 0.4999, 0.9977], ["Si", 0.6701, 0.8342, 0.9998], ["Si", 0.4903, 0.9903, 0.0001], ["Si", 0.6616, 0.3277, 0.9986], ["Si", 0.8339, 0.6663, 0.0008], ["Si", 0.8317, 0.1636, 0.9996], ["C", 0.1633, 0.66, 0.0138], ["C", 0.3275, 0.9927, 0.0145], ["C", 0.169, 0.1669, 0.015], ["C", 0.3372, 0.5004, 0.0133], ["C", 0.4985, 0.8286, 0.0133], ["C", 0.4967, 0.3299, 0.0124], ["C", 0.666, 0.6649, 0.0136], ["C", 0.8328, 1.0, 0.0146], ["C", 0.6622, 0.1617, 0.0128], ["C", 0.8284, 0.495, 0.0137], ["C", 0.9997, 0.8344, 0.0139], ["C", 0.0015, 0.3289, 0.0132], ["Si", 0.1663, 0.6655, 0.0558], ["Si", 0.3321, 0.9987, 0.0562], ["Si", 0.1672, 0.167, 0.0563], ["Si", 0.3344, 0.5003, 0.0555], ["Si", 0.4997, 0.8323, 0.0556], ["Si", 0.4995, 0.3332, 0.0553], ["Si", 0.666, 0.6661, 0.0557], ["Si", 0.8331, 0.0002, 0.0562], ["Si", 0.6659, 0.166, 0.0555], ["Si", 0.832, 0.4988, 0.0558], ["Si", 0.0001, 0.8338, 0.056], ["Si", 0.0005, 0.3324, 0.0555], ["C", 0.1667, 0.5, 0.0699], ["C", 0.3333, 0.8333, 0.0699], ["C", 0.1667, 1.0, 0.0699], ["C", 0.3333, 0.3333, 0.0699], ["C", 0.5, 0.6667, 0.0699], ["C", 0.5, 0.1667, 0.0699], ["C", 0.6667, 0.5, 0.0699], ["C", 0.8333, 0.8333, 0.0699], ["C", 0.6667, 1.0, 0.0699], ["C", 0.8333, 0.3333, 0.0699], ["C", 0.0, 0.6667, 0.0699], ["C", 0.0, 0.1667, 0.0699], ["Si", 0.1667, 0.5, 0.112], ["Si", 0.3333, 0.8333, 0.112], ["Si", 0.1667, 1.0, 0.112], ["Si", 0.3333, 0.3333, 0.112], ["Si", 0.5, 0.6667, 0.112], ["Si", 0.5, 0.1667, 0.112], ["Si", 0.6667, 0.5, 0.112], ["Si", 0.8333, 0.8333, 0.112], ["Si", 0.6667, 1.0, 0.112], ["Si", 0.8333, 0.3333, 0.112], ["Si", 0.0, 0.6667, 0.112], ["Si", 0.0, 0.1667, 0.112], ["C", 0.1667, 0.6667, 0.1261], ["C", 0.3333, 0.0, 0.1261], ["C", 0.1667, 0.1667, 0.1261], ["C", 0.3333, 0.5, 0.1261], ["C", 0.5, 0.8333, 0.1261], ["C", 0.5, 0.3333, 0.1261], ["C", 0.6667, 0.6667, 0.1261], ["C", 0.8333, 0.0, 0.1261], ["C", 0.6667, 0.1667, 0.1261], ["C", 0.8333, 0.5, 0.1261], ["C", 0.0, 0.8333, 0.1261], ["C", 0.0, 0.3333, 0.1261], ["Si", 0.1667, 0.6667, 0.1681], ["Si", 0.3333, 0.0, 0.1681], ["Si", 0.1667, 0.1667, 0.1681], ["Si", 0.3333, 0.5, 0.1681], ["Si", 0.5, 0.8333, 0.1681], ["Si", 0.5, 0.3333, 0.1681], ["Si", 0.6667, 0.6667, 0.1681], ["Si", 0.8333, 0.0, 0.1681], ["Si", 0.6667, 0.1667, 0.1681], ["Si", 0.8333, 0.5, 0.1681], ["Si", 0.0, 0.8333, 0.1681], ["Si", 0.0, 0.3333, 0.1681], ["C", 1.0, 0.5, 0.1819], ["C", 0.1667, 0.8333, 0.1819], ["C", 0.0, 0.0, 0.1819], ["C", 0.1667, 0.3333, 0.1819], ["C", 0.3333, 0.6667, 0.1819], ["C", 0.3333, 0.1667, 0.1819], ["C", 0.5, 0.5, 0.1819], ["C", 0.6667, 0.8333, 0.1819], ["C", 0.5, 1.0, 0.1819], ["C", 0.6667, 0.3333, 0.1819], ["C", 0.8333, 0.6667, 0.1819], ["C", 0.8333, 0.1667, 0.1819], ["Si", 1.0, 0.5, 0.2241], ["Si", 0.1667, 0.8333, 0.2241], ["Si", 0.0, 0.0, 0.2241], ["Si", 0.1667, 0.3333, 0.2241], ["Si", 0.3333, 0.6667, 0.2241], ["Si", 0.3333, 0.1667, 0.2241], ["Si", 0.5, 0.5, 0.2241], ["Si", 0.6667, 0.8333, 0.2241], ["Si", 0.5, 1.0, 0.2241], ["Si", 0.6667, 0.3333, 0.2241], ["Si", 0.8333, 0.6667, 0.2241], ["Si", 0.8333, 0.1667, 0.2241], ["C", 0.1667, 0.6667, 0.2381], ["C", 0.3333, 0.0, 0.2381], ["C", 0.1667, 0.1667, 0.2381], ["C", 0.3333, 0.5, 0.2381], ["C", 0.5, 0.8333, 0.2381], ["C", 0.5, 0.3333, 0.2381], ["C", 0.6667, 0.6667, 0.2381], ["C", 0.8333, 0.0, 0.2381], ["C", 0.6667, 0.1667, 0.2381], ["C", 0.8333, 0.5, 0.2381], ["C", 0.0, 0.8333, 0.2381], ["C", 0.0, 0.3333, 0.2381], ["H", 0.1667, 0.6667, 0.2619], ["H", 0.3333, 0.0, 0.2619], ["H", 0.1667, 0.1667, 0.2619], ["H", 0.3333, 0.5, 0.2619], ["H", 0.5, 0.8333, 0.2619], ["H", 0.5, 0.3333, 0.2619], ["H", 0.6667, 0.6667, 0.2619], ["H", 0.8333, 0.0, 0.2619], ["H", 0.6667, 0.1667, 0.2619], ["H", 0.8333, 0.5, 0.2619], ["H", 0.0, 0.8333, 0.2619], ["H", 0.0, 0.3333, 0.2619], ["O", 0.3264, 0.6563, 0.962], ["O", 0.0837, 0.421, 0.908], ["In", 0.9175, 0.4142, 0.8763], ["Dy", 0.9578, 0.1358, 0.6792], ["O", 0.9661, 0.5964, 0.73], ["O", 0.4591, 0.1498, 0.7012], ["In", 0.2018, 0.7344, 0.7381], ["In", 0.4601, 0.6448, 0.7411], ["Dy", 0.4223, 0.3873, 0.7996], ["Dy", 0.4904, 0.837, 0.6796], ["Dy", 0.1733, 0.5711, 0.8057], ["O", 0.6764, 0.8392, 0.8431], ["In", 0.7351, 0.5754, 0.7447], ["O", 0.7675, 0.442, 0.7759], ["O", 0.263, 0.7771, 0.905], ["O", 0.684, 0.8418, 0.9636], ["O", 0.6516, 0.3193, 0.9614], ["O", 0.6502, 0.5784, 0.8163], ["O", 0.15, 0.8031, 0.9637], ["O", 0.2288, 0.9475, 0.8564], ["O", 0.7573, 0.229, 0.8946], ["Dy", 0.8956, 0.8621, 0.9338], ["O", 0.4471, 0.1316, 0.9107], ["O", 0.8487, 0.7889, 0.7618], ["Dy", 0.7705, 0.0476, 0.8697], ["Dy", 0.6685, 0.1977, 0.6759], ["Dy", 0.2219, 0.4308, 0.8697], ["O", 0.8827, 0.7035, 0.8547], ["O", 0.5876, 0.921, 0.905], ["O", 0.1992, 0.2188, 0.7753], ["O", 0.5077, 0.5094, 0.6471], ["O", 0.0177, 0.0124, 0.6478], ["O", 0.5112, 0.5037, 0.9603], ["Dy", 0.7232, 0.973, 0.74], ["In", 0.5543, 0.902, 0.8089], ["Dy", 0.9863, 0.6582, 0.6794], ["O", 0.2083, 0.1852, 0.704], ["O", 0.6896, 0.5173, 0.6999], ["O", 0.6263, 0.7606, 0.7094], ["Dy", 0.4367, 0.3533, 0.6847], ["In", 0.8553, 0.5786, 0.8154], ["Dy", 0.5383, 0.2198, 0.865], ["O", 0.8276, 0.1633, 0.9628], ["O", 0.3475, 0.6719, 0.6457], ["O", 0.4552, 0.8662, 0.7305], ["O", 0.9446, 0.5814, 0.9066], ["O", 0.6607, 0.8324, 0.647], ["O", 0.8422, 0.6784, 0.6459], ["In", 0.908, 0.3893, 0.7426], ["In", 0.0261, 0.1835, 0.8045], ["O", 0.2817, 0.4484, 0.8222], ["O", 0.4296, 0.625, 0.8834], ["Dy", 0.3914, 0.3045, 0.9299], ["O", 0.4983, 0.055, 0.7886], ["O", 0.8401, 0.674, 0.9646], ["O", 0.1988, 0.3337, 0.9633], ["O", 0.1532, 0.3274, 0.6478], ["In", 0.2807, 0.958, 0.9333], ["In", 0.1868, 0.5082, 0.6735], ["O", 0.7035, 0.692, 0.9123], ["Dy", 0.1762, 0.3257, 0.7352], ["O", 0.7103, 0.1897, 0.745], ["O", 0.2205, 0.7075, 0.6932], ["O", 0.2434, 0.937, 0.7559], ["In", 0.421, 0.8253, 0.8714], ["In", 0.4698, 0.0662, 0.7422], ["Dy", 0.2589, 0.9532, 0.8095], ["O", 0.0109, 0.5103, 0.6472], ["O", 0.0179, 0.3555, 0.7056], ["O", 0.1025, 0.5588, 0.8539], ["In", 0.0797, 0.7482, 0.8752], ["In", 0.1333, 0.6077, 0.9355], ["O", 0.8356, 0.1856, 0.6459], ["O", 0.0723, 0.7084, 0.8005], ["O", 0.4667, 0.974, 0.964], ["O", 0.3464, 0.786, 0.8261], ["Dy", 0.056, 0.969, 0.7441], ["O", 0.715, 0.0369, 0.6943], ["O", 0.9544, 0.0964, 0.7323], ["O", 0.5931, 0.7881, 0.7765], ["O", 0.0901, 0.9123, 0.9079], ["O", 0.224, 0.2538, 0.8971], ["O", 0.3419, 0.493, 0.7034], ["O", 0.5047, 0.0083, 0.6479], ["O", 0.9838, 0.3511, 0.7848], ["Dy", 0.6434, 0.6299, 0.8659], ["O", 0.3168, 0.1387, 0.9638], ["O", 0.4031, 0.2132, 0.8279], ["O", 0.9177, 0.0339, 0.9019], ["O", 0.5012, 0.4759, 0.7539], ["Dy", 0.5185, 0.7133, 0.9314], ["O", 0.5755, 0.0406, 0.8476], ["In", 0.6823, 0.6776, 0.6723], ["Dy", 0.0988, 0.0549, 0.8696], ["Dy", 0.636, 0.1185, 0.9346], ["O", 0.007, 0.0323, 0.9652], ["O", 0.0044, 0.2109, 0.851], ["Dy", 0.7429, 0.5105, 0.9308], ["O", 0.1549, 0.829, 0.6459], ["O", 0.5749, 0.4146, 0.8931], ["O", 0.2466, 0.5777, 0.7577], ["O", 0.7692, 0.3698, 0.8392], ["O", 0.7881, 0.0546, 0.7969], ["O", 0.0389, 0.8617, 0.7031], ["O", 0.6625, 0.3466, 0.6458], ["Dy", 0.7289, 0.2337, 0.7975], ["Dy", 0.0203, 0.2225, 0.9336], ["O", 0.3459, 0.1949, 0.6459], ["In", 0.789, 0.8248, 0.8046], ["Dy", 0.2188, 0.013, 0.6753], ["O", 0.0176, 0.9822, 0.816], ["O", 0.9761, 0.4781, 0.9643]]}, "structure_after_r2scan": {"lattice_angstrom": [[9.228, 5.328, 0.0], [-9.228, 5.328, 0.0], [0.0, 0.0, 44.951]], "sites_fractional": [["Si", 0.0013, 0.5005, 0.61], ["Si", 0.1639, 0.8313, 0.6096], ["Si", 0.0029, 0.0015, 0.6108], ["Si", 0.1638, 0.3313, 0.6105], ["Si", 0.3348, 0.667, 0.6092], ["Si", 0.3354, 0.1721, 0.6093], ["Si", 0.4998, 0.5014, 0.6096], ["Si", 0.6662, 0.8349, 0.6101], ["Si", 0.4997, 0.002, 0.6102], ["Si", 0.6661, 0.3378, 0.6097], ["Si", 0.8342, 0.6691, 0.6089], ["Si", 0.8333, 0.1709, 0.6096], ["C", 0.1677, 0.667, 0.5958], ["C", 0.3326, 0.0012, 0.5967], ["C", 0.1668, 0.1678, 0.5959], ["C", 0.3318, 0.4986, 0.5962], ["C", 0.5006, 0.8358, 0.596], ["C", 0.5006, 0.3366, 0.5952], ["C", 0.6666, 0.6685, 0.596], ["C", 0.8345, 0.002, 0.597], ["C", 0.6655, 0.1687, 0.596], ["C", 0.8352, 0.5023, 0.596], ["C", 0.9999, 0.835, 0.5955], ["C", 0.0004, 0.3347, 0.5957], ["Si", 0.1666, 0.6665, 0.5538], ["Si", 0.3332, 0.0, 0.5541], ["Si", 0.1664, 0.1669, 0.5539], ["Si", 0.3326, 0.499, 0.5539], ["Si", 0.5002, 0.834, 0.5538], ["Si", 0.5, 0.3339, 0.5535], ["Si", 0.6666, 0.6669, 0.5538], ["Si", 0.8337, 0.0002, 0.5543], ["Si", 0.6662, 0.1668, 0.5539], ["Si", 0.8338, 0.5002, 0.5538], ["Si", 1.0, 0.8339, 0.5537], ["Si", 0.0002, 0.3337, 0.5538], ["C", 0.1667, 0.5, 0.5397], ["C", 0.3333, 0.8333, 0.5397], ["C", 0.1667, 1.0, 0.5397], ["C", 0.3333, 0.3333, 0.5397], ["C", 0.5, 0.6667, 0.5397], ["C", 0.5, 0.1667, 0.5397], ["C", 0.6667, 0.5, 0.5397], ["C", 0.8333, 0.8333, 0.5397], ["C", 0.6667, 1.0, 0.5397], ["C", 0.8333, 0.3333, 0.5397], ["C", 0.0, 0.6667, 0.5397], ["C", 0.0, 0.1667, 0.5397], ["Si", 0.1667, 0.5, 0.4976], ["Si", 0.3333, 0.8333, 0.4976], ["Si", 0.1667, 1.0, 0.4976], ["Si", 0.3333, 0.3333, 0.4976], ["Si", 0.5, 0.6667, 0.4976], ["Si", 0.5, 0.1667, 0.4976], ["Si", 0.6667, 0.5, 0.4976], ["Si", 0.8333, 0.8333, 0.4976], ["Si", 0.6667, 1.0, 0.4976], ["Si", 0.8333, 0.3333, 0.4976], ["Si", 0.0, 0.6667, 0.4976], ["Si", 0.0, 0.1667, 0.4976], ["C", 0.1667, 0.6667, 0.4836], ["C", 0.3333, 0.0, 0.4836], ["C", 0.1667, 0.1667, 0.4836], ["C", 0.3333, 0.5, 0.4836], ["C", 0.5, 0.8333, 0.4836], ["C", 0.5, 0.3333, 0.4836], ["C", 0.6667, 0.6667, 0.4836], ["C", 0.8333, 0.0, 0.4836], ["C", 0.6667, 0.1667, 0.4836], ["C", 0.8333, 0.5, 0.4836], ["C", 0.0, 0.8333, 0.4836], ["C", 0.0, 0.3333, 0.4836], ["Si", 0.1667, 0.6667, 0.4416], ["Si", 0.3333, 0.0, 0.4416], ["Si", 0.1667, 0.1667, 0.4416], ["Si", 0.3333, 0.5, 0.4416], ["Si", 0.5, 0.8333, 0.4416], ["Si", 0.5, 0.3333, 0.4416], ["Si", 0.6667, 0.6667, 0.4416], ["Si", 0.8333, 0.0, 0.4416], ["Si", 0.6667, 0.1667, 0.4416], ["Si", 0.8333, 0.5, 0.4416], ["Si", 0.0, 0.8333, 0.4416], ["Si", 0.0, 0.3333, 0.4416], ["C", 1.0, 0.5, 0.4277], ["C", 0.1667, 0.8333, 0.4277], ["C", 0.0, 0.0, 0.4277], ["C", 0.1667, 0.3333, 0.4277], ["C", 0.3333, 0.6667, 0.4277], ["C", 0.3333, 0.1667, 0.4277], ["C", 0.5, 0.5, 0.4277], ["C", 0.6667, 0.8333, 0.4277], ["C", 0.5, 1.0, 0.4277], ["C", 0.6667, 0.3333, 0.4277], ["C", 0.8333, 0.6667, 0.4277], ["C", 0.8333, 0.1667, 0.4277], ["Si", 1.0, 0.5, 0.3856], ["Si", 0.1667, 0.8333, 0.3856], ["Si", 0.0, 0.0, 0.3856], ["Si", 0.1667, 0.3333, 0.3856], ["Si", 0.3333, 0.6667, 0.3856], ["Si", 0.3333, 0.1667, 0.3856], ["Si", 0.5, 0.5, 0.3856], ["Si", 0.6667, 0.8333, 0.3856], ["Si", 0.5, 1.0, 0.3856], ["Si", 0.6667, 0.3333, 0.3856], ["Si", 0.8333, 0.6667, 0.3856], ["Si", 0.8333, 0.1667, 0.3856], ["C", 0.1667, 0.6667, 0.3716], ["C", 0.3333, 0.0, 0.3716], ["C", 0.1667, 0.1667, 0.3716], ["C", 0.3333, 0.5, 0.3716], ["C", 0.5, 0.8333, 0.3716], ["C", 0.5, 0.3333, 0.3716], ["C", 0.6667, 0.6667, 0.3716], ["C", 0.8333, 0.0, 0.3716], ["C", 0.6667, 0.1667, 0.3716], ["C", 0.8333, 0.5, 0.3716], ["C", 0.0, 0.8333, 0.3716], ["C", 0.0, 0.3333, 0.3716], ["H", 0.1667, 0.6667, 0.3478], ["H", 0.3333, 0.0, 0.3478], ["H", 0.1667, 0.1667, 0.3478], ["H", 0.3333, 0.5, 0.3478], ["H", 0.5, 0.8333, 0.3478], ["H", 0.5, 0.3333, 0.3478], ["H", 0.6667, 0.6667, 0.3478], ["H", 0.8333, 0.0, 0.3478], ["H", 0.6667, 0.1667, 0.3478], ["H", 0.8333, 0.5, 0.3478], ["H", 0.0, 0.8333, 0.3478], ["H", 0.0, 0.3333, 0.3478], ["Si", 0.9945, 0.493, 0.9999], ["Si", 0.1617, 0.8252, 0.0002], ["Si", 0.0028, 0.0076, 0.001], ["Si", 0.1762, 0.334, 0.9999], ["Si", 0.3311, 0.6628, 0.9991], ["Si", 0.3283, 0.1583, 0.0006], ["Si", 0.5037, 0.5022, 0.9984], ["Si", 0.6715, 0.8358, 0.9999], ["Si", 0.4918, 0.9914, 1.0], ["Si", 0.6619, 0.3286, 0.9985], ["Si", 0.8356, 0.6697, 0.0009], ["Si", 0.8327, 0.1646, 0.9996], ["C", 0.1637, 0.6606, 0.0136], ["C", 0.3288, 0.9933, 0.0143], ["C", 0.1696, 0.1675, 0.0152], ["C", 0.3379, 0.5018, 0.0135], ["C", 0.4994, 0.8296, 0.0132], ["C", 0.4973, 0.3309, 0.0125], ["C", 0.6675, 0.6668, 0.0137], ["C", 0.8335, 0.0011, 0.0146], ["C", 0.6631, 0.1628, 0.0126], ["C", 0.8294, 0.4969, 0.0133], ["C", 0.0014, 0.8362, 0.0139], ["C", 0.0024, 0.3301, 0.0131], ["Si", 0.1663, 0.6653, 0.0558], ["Si", 0.3322, 0.9986, 0.0561], ["Si", 0.1672, 0.1669, 0.0565], ["Si", 0.3345, 0.5006, 0.0557], ["Si", 0.4998, 0.8323, 0.0556], ["Si", 0.4995, 0.3333, 0.0554], ["Si", 0.6663, 0.6664, 0.0558], ["Si", 0.8332, 0.0003, 0.0562], ["Si", 0.6659, 0.166, 0.0554], ["Si", 0.8321, 0.499, 0.0557], ["Si", 0.0005, 0.8343, 0.056], ["Si", 0.0007, 0.3325, 0.0555], ["C", 0.1667, 0.5, 0.0699], ["C", 0.3333, 0.8333, 0.0699], ["C", 0.1667, 1.0, 0.0699], ["C", 0.3333, 0.3333, 0.0699], ["C", 0.5, 0.6667, 0.0699], ["C", 0.5, 0.1667, 0.0699], ["C", 0.6667, 0.5, 0.0699], ["C", 0.8333, 0.8333, 0.0699], ["C", 0.6667, 1.0, 0.0699], ["C", 0.8333, 0.3333, 0.0699], ["C", 0.0, 0.6667, 0.0699], ["C", 0.0, 0.1667, 0.0699], ["Si", 0.1667, 0.5, 0.112], ["Si", 0.3333, 0.8333, 0.112], ["Si", 0.1667, 1.0, 0.112], ["Si", 0.3333, 0.3333, 0.112], ["Si", 0.5, 0.6667, 0.112], ["Si", 0.5, 0.1667, 0.112], ["Si", 0.6667, 0.5, 0.112], ["Si", 0.8333, 0.8333, 0.112], ["Si", 0.6667, 1.0, 0.112], ["Si", 0.8333, 0.3333, 0.112], ["Si", 0.0, 0.6667, 0.112], ["Si", 0.0, 0.1667, 0.112], ["C", 0.1667, 0.6667, 0.1261], ["C", 0.3333, 0.0, 0.1261], ["C", 0.1667, 0.1667, 0.1261], ["C", 0.3333, 0.5, 0.1261], ["C", 0.5, 0.8333, 0.1261], ["C", 0.5, 0.3333, 0.1261], ["C", 0.6667, 0.6667, 0.1261], ["C", 0.8333, 0.0, 0.1261], ["C", 0.6667, 0.1667, 0.1261], ["C", 0.8333, 0.5, 0.1261], ["C", 0.0, 0.8333, 0.1261], ["C", 0.0, 0.3333, 0.1261], ["Si", 0.1667, 0.6667, 0.1681], ["Si", 0.3333, 0.0, 0.1681], ["Si", 0.1667, 0.1667, 0.1681], ["Si", 0.3333, 0.5, 0.1681], ["Si", 0.5, 0.8333, 0.1681], ["Si", 0.5, 0.3333, 0.1681], ["Si", 0.6667, 0.6667, 0.1681], ["Si", 0.8333, 0.0, 0.1681], ["Si", 0.6667, 0.1667, 0.1681], ["Si", 0.8333, 0.5, 0.1681], ["Si", 0.0, 0.8333, 0.1681], ["Si", 0.0, 0.3333, 0.1681], ["C", 1.0, 0.5, 0.1819], ["C", 0.1667, 0.8333, 0.1819], ["C", 0.0, 0.0, 0.1819], ["C", 0.1667, 0.3333, 0.1819], ["C", 0.3333, 0.6667, 0.1819], ["C", 0.3333, 0.1667, 0.1819], ["C", 0.5, 0.5, 0.1819], ["C", 0.6667, 0.8333, 0.1819], ["C", 0.5, 1.0, 0.1819], ["C", 0.6667, 0.3333, 0.1819], ["C", 0.8333, 0.6667, 0.1819], ["C", 0.8333, 0.1667, 0.1819], ["Si", 1.0, 0.5, 0.2241], ["Si", 0.1667, 0.8333, 0.2241], ["Si", 0.0, 0.0, 0.2241], ["Si", 0.1667, 0.3333, 0.2241], ["Si", 0.3333, 0.6667, 0.2241], ["Si", 0.3333, 0.1667, 0.2241], ["Si", 0.5, 0.5, 0.2241], ["Si", 0.6667, 0.8333, 0.2241], ["Si", 0.5, 1.0, 0.2241], ["Si", 0.6667, 0.3333, 0.2241], ["Si", 0.8333, 0.6667, 0.2241], ["Si", 0.8333, 0.1667, 0.2241], ["C", 0.1667, 0.6667, 0.2381], ["C", 0.3333, 0.0, 0.2381], ["C", 0.1667, 0.1667, 0.2381], ["C", 0.3333, 0.5, 0.2381], ["C", 0.5, 0.8333, 0.2381], ["C", 0.5, 0.3333, 0.2381], ["C", 0.6667, 0.6667, 0.2381], ["C", 0.8333, 0.0, 0.2381], ["C", 0.6667, 0.1667, 0.2381], ["C", 0.8333, 0.5, 0.2381], ["C", 0.0, 0.8333, 0.2381], ["C", 0.0, 0.3333, 0.2381], ["H", 0.1667, 0.6667, 0.2619], ["H", 0.3333, 0.0, 0.2619], ["H", 0.1667, 0.1667, 0.2619], ["H", 0.3333, 0.5, 0.2619], ["H", 0.5, 0.8333, 0.2619], ["H", 0.5, 0.3333, 0.2619], ["H", 0.6667, 0.6667, 0.2619], ["H", 0.8333, 0.0, 0.2619], ["H", 0.6667, 0.1667, 0.2619], ["H", 0.8333, 0.5, 0.2619], ["H", 0.0, 0.8333, 0.2619], ["H", 0.0, 0.3333, 0.2619], ["O", 0.3281, 0.6577, 0.9619], ["O", 0.0829, 0.427, 0.9074], ["In", 0.9121, 0.4201, 0.8773], ["Dy", 0.9549, 0.1301, 0.6785], ["O", 0.9551, 0.5791, 0.7284], ["O", 0.45, 0.1429, 0.7009], ["In", 0.1922, 0.7201, 0.737], ["In", 0.4523, 0.6326, 0.7406], ["Dy", 0.4106, 0.3829, 0.8028], ["Dy", 0.483, 0.8303, 0.6788], ["Dy", 0.1635, 0.5533, 0.8048], ["O", 0.6694, 0.8322, 0.8427], ["In", 0.7125, 0.5468, 0.7436], ["O", 0.757, 0.4295, 0.7757], ["O", 0.2614, 0.7811, 0.9038], ["O", 0.6867, 0.8456, 0.9635], ["O", 0.6503, 0.32, 0.9611], ["O", 0.646, 0.5726, 0.8158], ["O", 0.1512, 0.8033, 0.9635], ["O", 0.2093, 0.9429, 0.8526], ["O", 0.7598, 0.225, 0.8934], ["Dy", 0.8998, 0.8715, 0.9331], ["O", 0.4479, 0.1333, 0.9108], ["O", 0.8091, 0.7605, 0.7574], ["Dy", 0.7756, 0.0445, 0.8687], ["Dy", 0.66, 0.1881, 0.675], ["Dy", 0.2254, 0.4358, 0.8697], ["O", 0.8756, 0.6874, 0.8545], ["O", 0.5923, 0.9224, 0.9047], ["O", 0.2044, 0.2278, 0.7787], ["O", 0.5032, 0.5042, 0.6465], ["O", 0.0153, 0.008, 0.6475], ["O", 0.517, 0.5102, 0.9608], ["Dy", 0.7118, 0.9649, 0.7393], ["In", 0.5381, 0.8986, 0.809], ["Dy", 0.9794, 0.6496, 0.6783], ["O", 0.1954, 0.1782, 0.7022], ["O", 0.6711, 0.5013, 0.6988], ["O", 0.6125, 0.7529, 0.7084], ["Dy", 0.4278, 0.3443, 0.6828], ["In", 0.8455, 0.5658, 0.8151], ["Dy", 0.5358, 0.2216, 0.8666], ["O", 0.8293, 0.1657, 0.9627], ["O", 0.3435, 0.6658, 0.6455], ["O", 0.4487, 0.8652, 0.7296], ["O", 0.9467, 0.5889, 0.9074], ["O", 0.6569, 0.8282, 0.647], ["O", 0.8368, 0.6729, 0.6458], ["In", 0.9024, 0.3746, 0.742], ["In", 0.006, 0.1544, 0.8007], ["O", 0.3027, 0.4785, 0.8234], ["O", 0.429, 0.6257, 0.8843], ["Dy", 0.3976, 0.3117, 0.9323], ["O", 0.4778, 0.0594, 0.7897], ["O", 0.8444, 0.6846, 0.9647], ["O", 0.2045, 0.3372, 0.9638], ["O", 0.1519, 0.3223, 0.6475], ["In", 0.2855, 0.9615, 0.9344], ["In", 0.1822, 0.5004, 0.6732], ["O", 0.7069, 0.6966, 0.9119], ["Dy", 0.175, 0.3123, 0.7356], ["O", 0.6994, 0.1784, 0.7455], ["O", 0.2143, 0.7001, 0.6925], ["O", 0.2272, 0.921, 0.7539], ["In", 0.4235, 0.8237, 0.8714], ["In", 0.4566, 0.0598, 0.7422], ["Dy", 0.2198, 0.912, 0.8063], ["O", 0.008, 0.5041, 0.6469], ["O", 0.0159, 0.3434, 0.7061], ["O", 0.0917, 0.5422, 0.8522], ["In", 0.0746, 0.7573, 0.8766], ["In", 0.1366, 0.6123, 0.9358], ["O", 0.833, 0.181, 0.6459], ["O", 0.0567, 0.6868, 0.7971], ["O", 0.47, 0.9753, 0.9635], ["O", 0.3297, 0.7789, 0.8256], ["Dy", 0.0248, 0.9348, 0.7455], ["O", 0.7172, 0.0332, 0.6943], ["O", 0.9504, 0.0882, 0.7369], ["O", 0.5727, 0.7819, 0.7762], ["O", 0.1, 0.926, 0.908], ["O", 0.2271, 0.2712, 0.9014], ["O", 0.3358, 0.4835, 0.7032], ["O", 0.503, 0.0035, 0.6476], ["O", 0.9732, 0.3373, 0.7846], ["Dy", 0.6397, 0.6235, 0.8665], ["O", 0.3182, 0.1394, 0.9642], ["O", 0.3681, 0.2463, 0.8435], ["O", 0.9255, 0.0456, 0.9017], ["O", 0.4848, 0.4612, 0.755], ["Dy", 0.5221, 0.7165, 0.9321], ["O", 0.5682, 0.0349, 0.848], ["In", 0.6762, 0.6715, 0.6719], ["Dy", 0.1358, 0.0887, 0.871], ["Dy", 0.6415, 0.1206, 0.9345], ["O", 0.0088, 0.0363, 0.9652], ["O", 0.0142, 0.1885, 0.8474], ["Dy", 0.7467, 0.5168, 0.9325], ["O", 0.1509, 0.8238, 0.6459], ["O", 0.5837, 0.4173, 0.8951], ["O", 0.2386, 0.5675, 0.7569], ["O", 0.7569, 0.3609, 0.8391], ["O", 0.7699, 0.0444, 0.7969], ["O", 0.019, 0.8487, 0.702], ["O", 0.6607, 0.3418, 0.6457], ["Dy", 0.7188, 0.2253, 0.7971], ["Dy", 0.026, 0.2315, 0.9342], ["O", 0.3405, 0.1836, 0.6456], ["In", 0.7595, 0.8008, 0.8014], ["Dy", 0.2077, 0.0045, 0.6758], ["O", 0.9951, 0.9455, 0.8004], ["O", 0.9767, 0.4788, 0.9638]]}, "definitions": "The barrier for holes is the channel's valence edge less the insulator's, and that for electrons is the insulator's conduction edge less the channel's. By our own rule, the glass's valence edge passes over one filled level for every 20 anions, which in oxides usually puts it 0.2 to 0.7 eV under the highest, and with nitrogen can put it further. Its conduction edge passes over up to as many empty levels that are spread over fewer than ten atoms.", "run_times": ["r²SCAN and HSE06 on the channel's crystal in our DFT code (8 atoms): 8 s on 16 vCPUs (Intel Xeon).", "melt, quench and vibrations of the glass with PET-MAD, 6 runs (105 atoms): 1,919 to 2,367 s each on 4 vCPUs (AMD EPYC).", "r²SCAN relaxation of the glass in our DFT code, 6 runs (105 atoms): 134 to 602 s each on 16 vCPUs (AMD EPYC, Intel Xeon).", "levels of the glass in our DFT code, once with HSE06 and twice with dielectric-dependent PBE0, 6 runs (105 atoms): 254 to 641 s each on 16 vCPUs (AMD EPYC, Intel Xeon).", "melt and quench of the insulator on the channel with PET-MAD, 10 runs (280 atoms): 1,009 to 1,487 s each on 16 vCPUs (AMD EPYC).", "r²SCAN relaxation of the stack in our DFT code, 10 runs (376 atoms): 245 to 602 s each on 16 vCPUs (AMD EPYC, Intel Xeon)."]}